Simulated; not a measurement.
{"formula": "ZnGa2Sn2", "space_group": "P4/mbm", "property": "band gap", "method": {"name": "HSE06, without phonons or spin–orbit coupling", "program": "dft", "known_error": "In our tests HSE06 closed several narrow gaps, of up to 0.3 eV, and an optical one of 0.75 eV. A zero can also be false where the real crystal has a lower symmetry."}, "notes": ["The remaining notes are on the crystal's structure and ground state.", "r²SCAN puts grey tin, the reference for Sn, about 0.1 eV per atom too far below white tin, the metal (against the real difference in Mehl et al., arXiv:2010.07168). So a metal's formation energy can be about 0.1 eV too high for each Sn atom, as our fit to measured intermetallics also finds, with a wide scatter. That changes its energy above the hull only where elemental Sn is a competing phase."], "caution": "The crystal's structure or ground state is in some doubt; see the notes after the results.", "values": {"band_gap_eV": 0.0, "band_gap_with_spin_orbit_eV": null}, "structure": {"cell": {"a": 6.433, "c": 5.456}, "sites": [["Zn", "2a", 0, 0, 0], ["Ga", "4g", 0.137, 0.637, 0], ["Sn", "4h", 0.2235, 0.7235, 0.5]], "relaxed_in": "r²SCAN", "starting_structure": "a calculated one from the Alexandria database"}, "ground_state": {"method": "r²SCAN", "program": "dft", "energy_above_hull_meV_per_atom": 185, "band_gap_eV": 0.0, "band_gap_with_spin_orbit_eV": 0.0, "magnetic_order": "none"}, "notes_on_the_results": {"notes": ["HSE06 with spin–orbit coupling wasn't run, since so plain a metal would have no gap with it either.", "The remaining notes are on the crystal's structure and ground state.", "The crystal's relaxation moved far from the starting structure."]}, "run_times": {"this_property": ["HSE06 single point with band energies (10 atoms, 5×5×5 k-mesh, bands at 10 k-points): 30 s on 16 vCPUs (AMD EPYC)."]}}